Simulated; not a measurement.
{"formula": "TiFe3Co4", "space_group": "Pmmm", "property": "optical response and colour of a metal", "method": {"name": "r²SCAN", "program": "dft", "known_error": "In our tests on 21 metals, its reflectance near 633 nm missed the measured one by 4 percentage points in the median, but by 19 to 28 in copper, TiN and AuAl₂, and in an earlier test by 38 in VN."}, "notes": ["The spectrum is that of independent particles, without local fields or spin–orbit coupling. The free electrons' damping isn't calculated, but taken as 0.1 eV. The transitions between bands are smeared by 0.1 eV, and their lifetimes, which would smooth peaks and dips, are left out.", "A reflectance is a flat surface's at normal incidence, and the colour is that of its mirror reflection in daylight. They and ε are means over polarisations. The film is free-standing and has that mean ε, and the sunlight is AM1.5G. The sphere is far smaller than the wavelength, and a value for a range is a mean over photon energy. The dip is the lowest clear local minimum from 390 to 750 nm, and its place is only rough.", "These are the figures of the magnetic order that is given, and can change much with that order. The plasma energy and colour can be far off if the moments are false.", "The lowest plasmon is taken as the first energy at which ε₁ rises through zero with an ε₂ under 2, or under 5 if that zero is sharp. The strongest peak of energy loss can lie far higher. Over 8 eV ε₁ often grazes zero, so the plasmon can be many eV wide, and another zero could have counted. Its energy hasn't been tested against measurement.", "The remaining notes are on the crystal's structure and ground state.", "r²SCAN puts the magnetic metals Cr, Fe and Co too low in energy beside many of their compounds, so one that has been made can seem unstable, most of all where that element is among its competing phases.", "r²SCAN can give a metal moments that are too large, or that the real one lacks, and can choose the wrong order."], "values": {"unscreened_plasma_energy_of_free_electrons_eV": 4.07, "least_unscreened_plasma_energy_over_polarisations_eV": 3.49, "polarisation_of_plasmon_and_onset": "along b", "lowest_plasmon_eV": 15.98, "interband_onset_eV": null, "reflectance_percent": {"450 nm": 57, "550 nm": 56, "633 nm": 56, "650 nm": 56}, "permittivity_at_633_nm": {"ε1": 6.0, "ε2": 27}, "dip_in_reflectance": {"wavelength_nm": 480, "reflectance_percent": 55}, "interband_ε2": {"0.5 eV": 43, "0.75 eV": 27, "1 eV": 30, "1.25 eV": 30, "1.5 eV": 35, "2 eV": 27, "3 eV": 24, "5 eV": 5.6}, "colour_CIELAB": {"L*": 80, "a*": 0, "b*": 0, "C*": 1}, "sunlight_absorbed_by_an_opaque_piece_percent": 42, "daylight_through_a_10_nm_film_percent": 16, "width_of_hyperbolic_range_eV": 0.0, "absorption_of_a_small_sphere_in_water_um2_per_um3": {"400 to 700 nm": 9.7, "700 to 1350 nm": 3.9}, "mean_interband_ε2_from_800_to_2500_nm": 31}, "structure": {"cell": {"a": 2.888, "b": 4.049, "c": 8.126}, "sites": [["Ti", "1a", 0, 0, 0], ["Fe", "1c", 0, 0, 0.5], ["Fe", "2r", 0, 0.5, 0.2535], ["Co", "1f", 0.5, 0.5, 0], ["Co", "1h", 0.5, 0.5, 0.5], ["Co", "2s", 0.5, 0, 0.2568]], "relaxed_in": "r²SCAN", "starting_structure": "a calculated one from the Alexandria database"}, "ground_state": {"method": "r²SCAN", "program": "dft", "energy_above_hull_meV_per_atom": 25, "magnetic_order": "ferromagnetic"}, "notes_on_the_results": {"notes": ["The free electrons' plasma energy is 4.07 eV (4.1 along a, 4.5 along b and 3.5 along c). The plasmon is given for light polarised along b, where the crystal conducts best. That polarisation's ε₁ first rises through zero at 0.93 eV, but with an ε₂ of 24 that is too damped to count as a plasmon. The lowest zero that is sharp, or has little loss, is the plasmon at 15.98 eV.", "Up to 8 eV, the mean ε₂ of the transitions between bands has local peaks of 35 at 1.5 eV and 5.5 at 7.4 eV. For light polarised along b, the ε₂ of the transitions between bands is already over 1 at 0.3 eV, the lowest energy that is looked at, so no onset is given. A clear window, in which it stays under 1 just above the plasmon, is looked for only where the plasmon lies under 5 eV.", "The absorption of a small sphere of it in water has no strong, clear peak between 0.5 and 5 eV, but rises to 83 μm² per μm³ by 5 eV. The sphere's plasmon needs ε₁ near −3.5 and a small ε₂.", "From 0.60 eV to 0.93 eV, ε₁ is negative for one polarisation and positive for another, and that is the widest of several such stretches. But to count as hyperbolic it has to be larger in size than ε₂ in both, and no such range is 0.05 eV wide. Within that stretch it comes nearest at 0.72 eV, where ε is −1.9 + 31i along a, −24 + 30i along b and 21 + 31i along c."]}, "run_times": {"this_property": ["r²SCAN single point with independent-particle optics (8 atoms, 900 k-points, 450-point k-mesh for the optics, 145 bands, k·p interpolation between the k-points, spin-polarised): 74 s on 16 vCPUs (AMD EPYC)."]}}